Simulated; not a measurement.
{"material": "Fm-3m ZrN(100) on Fm-3m PtSn₂(111)", "family": "joints between two conductors", "design": {"substrate": "PtSn2", "film": "ZrN", "fit": 1}, "method": "One abrupt interface between two stoichiometric slabs in vacuum, at 0 K, with the film strained to the substrate. Indices are on the axes of each space group's standard setting. Each crystal was relaxed beforehand in r²SCAN+rVV10 in VASP. The learned potential PET-MAD ranked its faces and endings, and with D3 chose the arrangement, and but for magnetic metals and some other magnets set the film's thinning and inner displacements and each slab's far face, which DFT holds as they are. r²SCAN+rVV10 in our DFT code (PAW, 480 eV, dipole correction) relaxed up to 6 Å on each side of the interface, and the same atoms of each slab alone, for up to three pairs of endings. The values are those of the pair with the highest work of separation less the cost of its two cuts, which is the potential's less what the bare slabs gain in DFT.", "check_against_measurements": {"summary": "The works were compared with published values for 30 pairs. The 6 pairs of solid elements, whose values rest on estimated surface energies, were 0.27 J/m² off (root mean square), but the 24 of a metal on a carbide, nitride or boride, mostly measured as liquid drops and then raised by 28% (the median by which the solid metals' calculated surface energies exceed their liquids' measured surface tensions), were 1.3 J/m² too high on average, and their differences hardly beat predicting none (1.15 against 1.26 J/m²). The work functions of 41 faces, nearly all of elements, were 0.31 eV off, and 0.11 eV too low on average. Works between other compounds, and the distance, are unchecked. About a fifth of the library was added after this comparison: most of its magnets, ordered alloys and semimetals, every crystal of over 24 atoms, and those with Pr, Nd or a noble gas.", "properties": {"work of separation": {"bar": "missed, with an error in a change of 1.18 J/m², against a bar of 0.45 and 1.44 for predicting no change", "least_change_taken_as_resolved": "1.45 J/m²"}, "contact potential": {"bar": "missed, with an error in a change of 0.41 eV, against a bar of 0.30 and 0.82 for predicting no change", "least_change_taken_as_resolved": "0.45 eV"}}}, "warnings": ["Nothing tests how far the two crystals would react in time, or whether this interface could be grown. Other faces, endings or oxygen contents can give very different values."], "substrate": {"formula": "PtSn2", "space_group": "Fm-3m", "lattice_lengths_A": [6.455, 6.455, 6.455], "face": "(111)", "cells_in_the_ending": 1, "outer_planes_before_relaxing": "Sn, Pt at 0.9 Å, Sn at 1.9 Å", "on_the_relaxed_bare_face": "each element's outermost atom lies at a depth of 0.0 Å for Sn and 1.1 Å for Pt", "bare_work_function_eV": 4.32}, "film": {"formula": "ZrN", "space_group": "Fm-3m", "lattice_lengths_A": [4.58, 4.58, 4.58], "face": "(100)", "cells_in_the_ending": 1, "outer_planes_before_relaxing": "ZrN, ZrN at 2.3 Å", "on_the_relaxed_bare_face": "each element's outermost atom lies at a depth of 0.0 Å for N and 0.2 Å for Zr", "note": "The lattice lengths are the unstrained crystal's, and the bare levels the strained film's.", "bare_work_function_eV": 2.2}, "fit": "5 cells of ZrN(100) on 3 of PtSn₂(111), with [001] along [10-1], in 54.1 Å² and 96 atoms; the film is strained by +3.6% and −0.4% in the plane and −0.3% along its normal", "values": {"work_of_separation_J_per_m2": 1.33, "shortest_distance_across_A": 3.0, "contact_potential_eV": -2.12}, "standard_errors": {}, "definitions": {"work_of_separation_J_per_m2": "The energy to part the interface into two relaxed slabs, with the film still strained.", "shortest_distance_across_A": "The shortest distance between an atom of the substrate and one of the film.", "contact_potential_eV": "The film's work function less the substrate's, on the bare faces that join."}, "search": ["the learned potential PET-MAD, with D3's dispersion, relaxed 32 placings, and has a work of separation of 1.31 J/m² for this one", "PtSn₂ ends, before relaxing and in one cell of its face, in Sn, Pt at 0.9 Å, Sn at 1.9 Å", "ZrN ends, before relaxing and in one cell of its face, in ZrN, ZrN at 2.3 Å"], "other_endings": [], "bonding": "shortest distance across 3.00 Å (Zr–Sn, the film's atom first); contacts within 1.17 times their covalent radii and 0.7 Å of both atoms' shortest: Zr–Sn 11.1 per nm² at 3.00–3.55 Å", "structure": {"cell_A": [[4.564, 0.0, 0.0], [-2.282, 11.858, 0.0], [0.0, 0.0, 40.32]], "symbols": "Sn Pt Sn Sn Pt Sn Sn Pt Sn Sn Pt Sn Sn Pt Sn Sn Pt Sn Sn Pt Sn Sn Pt Sn Sn Pt Sn Sn Pt Sn Sn Pt Sn Sn Pt Sn Zr N Zr N Zr N Zr N Zr N Zr N Zr N Zr N Zr N Zr N Zr N Zr N Zr N Zr N Zr N Zr N Zr N Zr N Zr N Zr N Zr N Zr N Zr N Zr N Zr N Zr N Zr N Zr N Zr N Zr N", "substrate_atoms": 36, "positions_from_the_learned_potential_A": [[-0.0, 2.62, 6.56], [2.28, 11.85, 7.66], [2.28, 1.31, 8.44], [2.28, 11.86, 10.37], [2.28, 1.32, 11.28], [0.0, 2.64, 12.21], [2.28, 1.32, 14.08], [0.0, 2.63, 15.01], [-2.25, 11.86, 15.93], [0.04, 2.62, 17.81], [-2.16, 11.85, 18.7], [2.37, 1.31, 19.62], [2.28, 6.58, 6.56], [2.28, 3.94, 7.66], [0.0, 5.26, 8.44], [2.28, 3.95, 10.37], [0.0, 5.27, 11.28], [2.28, 6.59, 12.21], [0.0, 5.27, 14.08], [2.26, 6.59, 15.0], [2.29, 3.95, 15.91], [2.17, 6.59, 17.79], [2.3, 3.94, 18.65], [-0.06, 5.3, 19.58], [-0.0, 10.53, 6.56], [0.0, 7.9, 7.66], [2.28, 9.22, 8.44], [-0.0, 7.9, 10.37], [2.28, 9.22, 11.28], [0.0, 10.54, 12.21], [2.28, 9.22, 14.08], [0.02, 10.55, 15.0], [-0.03, 7.91, 15.9], [0.08, 10.54, 17.8], [-0.14, 7.92, 18.65], [2.26, 9.22, 19.62], [3.31, 0.12, 33.58], [1.03, 9.6, 33.76], [1.03, 0.12, 31.4], [3.31, 0.12, 31.44], [3.31, 0.12, 29.14], [3.31, 2.49, 29.14], [1.03, 0.12, 26.85], [3.31, 0.12, 26.85], [3.3, 0.12, 24.57], [1.03, 0.12, 24.48], [1.0, 0.1, 22.22], [3.33, 0.04, 22.37], [3.31, 4.86, 33.58], [3.31, 2.49, 33.76], [1.03, 4.86, 31.4], [3.31, 4.86, 31.44], [3.31, 4.86, 29.14], [-1.26, 7.23, 29.14], [1.03, 4.86, 26.85], [3.31, 4.86, 26.85], [3.3, 4.87, 24.59], [1.01, 4.86, 24.52], [1.04, 4.85, 22.31], [3.26, 4.84, 22.37], [1.03, 2.49, 33.58], [1.03, 0.12, 33.76], [3.31, 2.49, 31.4], [1.03, 2.49, 31.44], [1.03, 2.49, 29.14], [1.03, 4.86, 29.14], [3.31, 2.49, 26.85], [1.03, 2.49, 26.85], [1.0, 2.48, 24.58], [3.28, 2.48, 24.49], [3.27, 2.55, 22.28], [0.95, 2.54, 22.34], [-1.26, 9.6, 33.58], [-1.25, 7.23, 33.76], [1.03, 9.61, 31.4], [-1.26, 9.6, 31.44], [-1.26, 9.61, 29.14], [1.03, 0.12, 29.14], [1.03, 9.61, 26.85], [-1.26, 9.61, 26.85], [-1.24, 9.61, 24.59], [1.05, 9.6, 24.52], [1.03, 9.58, 22.31], [-1.19, 9.64, 22.36], [1.03, 7.23, 33.58], [1.03, 4.86, 33.76], [-1.26, 7.23, 31.4], [1.03, 7.23, 31.44], [1.03, 7.23, 29.14], [1.03, 9.61, 29.14], [-1.26, 7.23, 26.85], [1.03, 7.23, 26.85], [1.04, 7.23, 24.58], [-1.24, 7.23, 24.48], [-1.22, 7.23, 22.24], [1.06, 7.23, 22.37]], "relaxed_positions_A": [[-0.0, 2.62, 6.56], [2.28, 11.85, 7.66], [2.28, 1.31, 8.44], [2.28, 11.86, 10.37], [2.28, 1.32, 11.28], [0.0, 2.64, 12.21], [2.28, 1.32, 14.08], [0.01, 2.63, 15.01], [-2.27, 11.86, 15.95], [0.05, 2.63, 17.83], [-2.17, 11.86, 18.69], [2.35, 1.31, 19.64], [2.28, 6.58, 6.56], [2.28, 3.94, 7.66], [0.0, 5.26, 8.44], [2.28, 3.95, 10.37], [0.0, 5.27, 11.28], [2.28, 6.59, 12.21], [0.0, 5.27, 14.08], [2.26, 6.58, 15.0], [2.29, 3.95, 15.92], [2.17, 6.58, 17.81], [2.32, 3.94, 18.62], [-0.06, 5.3, 19.59], [-0.0, 10.53, 6.56], [0.0, 7.9, 7.66], [2.28, 9.22, 8.44], [-0.0, 7.9, 10.37], [2.28, 9.22, 11.28], [0.0, 10.54, 12.21], [2.28, 9.22, 14.08], [0.01, 10.54, 15.01], [-0.04, 7.91, 15.92], [0.07, 10.54, 17.83], [-0.15, 7.92, 18.63], [2.22, 9.21, 19.63], [3.31, 0.13, 33.63], [1.03, 9.61, 33.81], [1.03, 0.13, 31.45], [3.31, 0.13, 31.49], [3.31, 0.13, 29.19], [3.31, 2.5, 29.19], [1.03, 0.13, 26.9], [3.31, 0.13, 26.9], [3.31, 0.13, 24.63], [1.03, 0.13, 24.53], [1.02, 0.12, 22.3], [3.34, 0.07, 22.44], [3.31, 4.87, 33.63], [3.32, 2.5, 33.81], [1.03, 4.87, 31.45], [3.31, 4.87, 31.49], [3.31, 4.87, 29.19], [-1.25, 7.24, 29.19], [1.03, 4.87, 26.9], [3.31, 4.87, 26.9], [3.31, 4.88, 24.64], [1.02, 4.87, 24.57], [1.04, 4.87, 22.36], [3.26, 4.86, 22.43], [1.03, 2.5, 33.63], [1.03, 0.13, 33.81], [3.31, 2.5, 31.45], [1.03, 2.5, 31.49], [1.03, 2.5, 29.19], [1.03, 4.87, 29.19], [3.31, 2.5, 26.9], [1.03, 2.5, 26.9], [1.01, 2.49, 24.63], [3.29, 2.5, 24.54], [3.29, 2.53, 22.33], [0.96, 2.54, 22.41], [-1.25, 9.61, 33.63], [-1.25, 7.24, 33.81], [1.03, 9.62, 31.45], [-1.25, 9.61, 31.49], [-1.25, 9.62, 29.19], [1.03, 0.13, 29.19], [1.03, 9.62, 26.9], [-1.25, 9.62, 26.9], [-1.24, 9.62, 24.64], [1.05, 9.62, 24.57], [1.04, 9.61, 22.36], [-1.17, 9.65, 22.42], [1.03, 7.24, 33.63], [1.03, 4.87, 33.81], [-1.25, 7.24, 31.45], [1.03, 7.24, 31.49], [1.03, 7.24, 29.19], [1.03, 9.62, 29.19], [-1.25, 7.24, 26.9], [1.03, 7.24, 26.9], [1.05, 7.24, 24.63], [-1.24, 7.25, 24.52], [-1.22, 7.26, 22.31], [1.07, 7.25, 22.43]], "largest_force_eV_per_A": 0.023}, "run_times": ["structure search with the learned potential PET-MAD and D3 (96 atoms): 86 s on 16 vCPUs (Intel Xeon).", "r²SCAN+rVV10 relaxation of a slab in our DFT code, 3 runs (36 to 96 atoms): 68 to 435 s each on 16 vCPUs (Intel Xeon).", "r²SCAN+rVV10 single point of a slab in our DFT code, 3 runs (36 to 96 atoms): 143 to 219 s each on 16 vCPUs (AMD EPYC, Intel Xeon)."]}